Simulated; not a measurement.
{"formula": "Zr2NiP2", "space_group": "P6_3/mmc", "property": "plasma frequency and Fermi velocity", "method": {"name": "r²SCAN", "program": "The DFT code and BoltzTraP2 26.3.1", "known_error": "In our tests on 28 metals, its plasma frequencies missed the measured ones by 13% in the median and were mostly too high, most of all in the magnets Fe and FeSn, at 1.7 and 2.6 times the measured."}, "notes": ["BoltzTraP2 interpolated the bands from 244 irreducible k-points. The sums over the Fermi surface are at 300 K, without spin–orbit coupling. The plasma frequency is Drude's, unscreened. All electrons are taken to have one mean free path λ, which isn't calculated. Correlations that make electrons heavier are left out."], "values": {"plasma_frequency_eV": 2.36, "rms_fermi_velocity_1e5_m_per_s": 4.78, "resistivity_times_mean_free_path_1e-16_ohm_m2": 46.3, "lowest_plasma_frequency_eV": 2.23, "highest_plasma_frequency_eV": 2.43, "resistivity_times_mean_free_path_along_best_axis_1e-16_ohm_m2": 42.9, "resistivity_times_mean_free_path_along_worst_axis_1e-16_ohm_m2": 55.2}, "structure": {"cell": {"a": 3.753, "c": 13.161}, "sites": [["Zr", "4f", "1/3", "2/3", 0.6102], ["Ni", "2b", 0, 0, 0.25], ["P", "2a", 0, 0, 0], ["P", "2c", "1/3", "2/3", 0.25]], "relaxed_in": "r²SCAN", "starting_structure": "a calculated one from the Materials Project"}, "ground_state": {"method": "r²SCAN", "program": "dft", "energy_above_hull_meV_per_atom": 0, "magnetic_order": "none"}, "notes_on_the_results": {"notes": ["The plasma frequency is 2.43 eV in the ab plane and 2.23 along c, with a root mean square of 2.36.", "The resistivity times λ is 42.9 × 10⁻¹⁶ Ω m² in the ab plane and 55.2 along c, with a harmonic mean of 46.3."]}, "run_times": {"this_property": ["r²SCAN single point with band energies, 2 runs (10 atoms, 363 k-points): 9 s (bands at 57 k-points) and 13 s (bands at 108 k-points) on 4 vCPUs (AMD EPYC).", "r²SCAN single point with band energies, 3 runs (10 atoms, 363 k-points): from 6 s (bands at 320 k-points) to 24 s (bands at 244 k-points) on 16 vCPUs, summing to 46 s.", "BoltzTraP2, band interpolation and Boltzmann transport, 3 runs (10 atoms, 8 bands): from 3 s (108 irreducible k-points) to 4 s (244 irreducible k-points) on 4 vCPUs (AMD EPYC), summing to 11 s.", "Together these used 14 vCPU-minutes."]}}